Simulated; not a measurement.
{"formula": "CsAuI2Cl2", "space_group": "P2_1/c", "property": "orbital make-up of the electronic states", "method": {"name": "r²SCAN+rVV10, with Löwdin's projections of the states", "program": "our DFT code", "known_error": "In our tests on 61 crystals, our DFT code and VASP agreed within 0.05 eV on a centre and 1 point on a share nine times in ten, but another choice of orbitals often changes a share by 10 to 60% of itself, and typically moves a centre by 0.1 eV, or by 0.3 for an early metal's d and 0.7 for a metal's p."}, "notes": ["Our DFT code projects the states on free atoms' orbitals, made orthogonal by Löwdin's method, and our own script averages over energy, so counts and shares are approximate.", "A shell's centre is the mean energy of the middle 80% of its filled states, over all its element's atoms, and its marks are the means around their 10% and 90% points. Its count includes its share of the bonds, so a formally empty shell has one too.", "Energies are from the valence-band top, and states are counted down to −12 eV, or −17 for Cs 5p, I 5p and Cl 3p. A shell may have gaps between its marks, so its centre is a mean and needn't be a level. Weight in a distant band can pull a mark far out, and the centre too.", "The shares of the highest filled and the lowest empty state are means over any states that are degenerate with them. Those within 0.3 eV can differ, since a flatter band nearby can outweigh that state.", "The rest of the states lies in shells that aren't named, such as most elements' outer s, or in no orbital, as between the atoms. Most metals' empty p shells aren't projected on, so their neighbours' counts and shares take in part of that weight.", "The empty d shell of Cs isn't projected on, so the other atoms' shares take in part of that weight.", "These states are calculated without spin–orbit coupling, which would split Au 5d, Cs 5p and I 5p.", "The remaining notes are on the crystal's structure and ground state.", "In our tests on compounds of Rh, Ir, Pd, Pt or Au with oxygen or a halogen, the gap in r²SCAN+rVV10 was typically 30 to 50% narrower than HSE06's, which may itself be too wide."], "values": {"filled_shells": {"Cs 5p": {"electrons_per_atom": 6.0, "centre_eV": -6.99, "lower_mark_eV": -7.1, "upper_mark_eV": -6.9}, "Au 5d": {"electrons_per_atom": 9.3, "centre_eV": -4.0, "lower_mark_eV": -5.4, "upper_mark_eV": -1.8}, "I 5p": {"electrons_per_atom": 5.3, "centre_eV": -1.16, "lower_mark_eV": -3.8, "upper_mark_eV": -0.2}, "Cl 3p": {"electrons_per_atom": 5.5, "centre_eV": -2.09, "lower_mark_eV": -4.8, "upper_mark_eV": -0.8}}, "shares_within_0.3_eV_of_the_valence_band_top_percent": {"I 5p": 86, "Cl 3p": 9, "Au 5d": 3, "the rest": 2}, "shares_within_0.3_eV_of_the_conduction_band_bottom_percent": {"I 5p": 44, "Cl 3p": 27, "Au 5d": 25, "the rest": 4}, "shares_of_the_highest_filled_state_percent": {"I 5p": 86, "Cl 3p": 9, "Au 5d": 4, "the rest": 1}, "shares_of_the_lowest_empty_state_percent": {"I 5p": 43, "Cl 3p": 26, "Au 5d": 26, "the rest": 5}}, "structure": {"cell": {"a": 8.336, "b": 6.884, "c": 10.825, "beta": 128.24}, "sites": [["Cs", "2a", 0, 0, 0], ["Au", "2d", 0.5, 0, 0.5], ["I", "4e", 0.1252, -0.0012, 0.4108], ["Cl", "4e", 0.4208, 0.7519, 0.8293]], "relaxed_in": "r²SCAN+rVV10", "starting_structure": "a calculated one, made by putting other elements into a structure from the Materials Project or the Crystallography Open Database and relaxing it with the learned potential PET-OMat"}, "ground_state": {"method": "r²SCAN+rVV10", "program": "our DFT code", "energy_above_hull_meV_per_atom": 79, "magnetic_order": "none"}, "notes_on_the_results": {"notes": ["The highest energy at which Cs 5p holds most of the states is −6.87 eV, and the next band begins 1.15 eV above that."]}, "run_times": {"this_property": ["Our DFT code, r²SCAN+rVV10 single point with density of states (12 atoms, 36 k-points, 392-point k-mesh for the density of states): 61 s on 16 vCPUs (Intel Xeon)."]}}